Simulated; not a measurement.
{"formula": "SrCN2", "space_group": "Pnma", "property": "point defect", "of": {"defect": "Y on Sr's site"}, "method": {"name": "r²SCAN supercell at one k-point, searched from several starting structures in PBEsol, corrected for its size, and set against HSE06's band edges", "program": "VASP 6.6.1, with our DFT code for the band edges and the permittivity, and pydefect 0.10.1 for the correction"}, "notes": ["Charges from +1 to −1 were calculated, in a supercell of 64 atoms whose images lie 9.6 Å apart. There, at one mean-value k-point, away from Γ, VASP relaxed eleven defect structures with PBEsol, and then, with r²SCAN, the best at each charge that the defect held. A relaxation stops, often at its first step in the second functional, once it is predicted to gain under 4 meV more in the first or 8 meV in the second, and that gain is counted. One that runs out of steps may have up to 50 meV left. The size correction (after Kumagai and Oba) uses a static permittivity of 6.3 to 8.7 by axis.", "Only the nearest neighbours are listed, so longer bonds may be left out. Where Y has a partly filled d shell, its levels are less sure, since r²SCAN misplaces such a shell. HSE06 often makes so wide a gap too narrow, by a few tenths of an eV or, in the widest, by over 2 eV, so levels may lie further from one edge or both than is given, and one just inside the true gap may be missed. The edges' error also passes into the formation energies of charged states, and of those with a shallow or localised carrier.", "The remaining notes are on the crystal's structure and ground state.", "The gap in r²SCAN is typically 20 to 30% too narrow, by our tests."], "caution": "Some of these results are doubtful; see the notes after them.", "values": {"host_band_gap_eV": 4.84, "stable_charges": [1, 0], "further_charges_may_be_stable": true, "transition_levels": [{"charges": "+1/0", "above_valence_band_eV": null, "below_conduction_band_eV": null}], "formation_energy_with_fermi_level_at_valence_band_top_eV": {"+1": -2.19, "0": null, "-1": 6.22}, "formation_energy_with_fermi_level_in_mid_gap_eV": 0.22, "growth_for_these_energies": {"favours_the_defect": "most", "chemical_potentials_from_elements_at_0_K_eV": {"Y": -2.89, "Sr": -1.87}, "in_equilibrium_with": ["elemental C", "N₂ gas at 1000 K and 1 bar", "solid YN from the Materials Project"]}, "unpaired_electrons": {"+1": 0, "0": 1}}, "structure": {"cell": {"a": 12.448, "b": 3.966, "c": 5.401}, "sites": [["Sr", "4c", 0.1308, 0.25, 0.1131], ["C", "4c", 0.377, 0.25, 0.1143], ["N", "4c", 0.3274, 0.25, 0.9168], ["N", "4c", 0.4234, 0.25, 0.3151]], "relaxed_in": "r²SCAN", "starting_structure": "a calculated one from the Materials Project"}, "ground_state": {"method": "r²SCAN", "program": "our DFT code", "energy_above_hull_meV_per_atom": 0, "magnetic_order": "none"}, "notes_on_the_results": {"notes": ["Aligned by the mean electrostatic potential, HSE06's valence-band top lies 0.51 eV below r²SCAN's, and its conduction-band bottom 0.30 eV above r²SCAN's, whose gap is 4.02 eV with the supercell's settings. Unless it is said below, a deep level stays put while those edges move, so its depth changes by that edge's shift.", "It isn't known whether the defect can turn negative.", "At a charge of +1, it has 6 N at 2.36 to 2.42 Å and 1 C at 2.99 Å, where Sr had 6 N at 2.61 to 2.67 Å and 1 C at 3.06 Å. At a charge of 0 the defect has the localised electron. 25% of its orbital is on one N, with 24% on one Y, 20% on one C and 18% on another N nearby. The first N's bond to C, of 1.22 Å, lengthens by 0.05 Å, and its 3 bonds to Sr, of 2.61 to 2.67 Å, shorten by between 0.01 and 0.08 Å. At one C, the angle between its two bonds closes from 178° to 148°.", "At a charge of −1 it or the atoms near it can rearrange, but the best such structure that was found misses being stable by 0.06 eV where it comes nearest: it has 6 N at 2.23 to 2.66 Å and 2 C at 2.50 to 3.09 Å, where Sr had 6 N at 2.61 to 2.67 Å and 1 C at 3.06 Å, and lies 0.4 Å off the site.", "The following capture's numbers are only for information, and aren't settled, since the energy of one of its two charges isn't. At a charge of 0 the defect can capture a hole from the valence-band top, which frees 3.52 eV. The atoms then move, by 3.5 amu^½ Å in mass-weighted distance, and give 2.08 eV to phonons, so the emission peaks at 1.44 eV. Of that relaxation, 0.31 eV is the correction for the cell's size, mostly for the ions' polarisation beyond it. The motion and its forces are only those within the cell. By the forces that set off that motion, the phonons' mean energy is 90 meV, and so the Huang–Rhys factor is 23. That makes the band 1.02 eV wide at half its height in the cold, and 1.05 eV at 300 K. The two states' parabolas cross 0.25 eV up, which is the classical barrier to capture without light. Any error in HSE06's gap passes into these energies.", "At a charge of 0 the electron is loosely trapped. In our tests such ones came out up to 1.1 eV deeper than in HSE06, so that charge's energy and levels aren't settled.", "These numbers aren't settled, and are only for information. With the Fermi level at the valence-band top, the formation energy came out at 1.33 eV at a charge of 0. A localised carrier's energy is from an orbital of the distorted cell without it, and moves with its band edge from r²SCAN to HSE06. Counted from the valence-band top, the runs put the level (+1/0) at 3.52 eV.", "N₂ is taken as no richer than at 1000 K and 1 bar, and all else is at 0 K. With the Fermi level less than 2.19 eV above the valence-band top its energy is below zero, so it would form until it had pushed the Fermi level back."], "on_the_method": {"known_error": "Twenty donors' levels were 0.15 eV from measured ones on average, but the seven deeper than 0.1 eV were 0.4 off and the worst 1.4; formation energies were 0.5 eV off for Schottky and Frenkel pairs, nearly all in halides, and a like calculation of neutral oxygen vacancies was 0.8 eV off."}}, "run_times": {"this_property": ["Our DFT code, r²SCAN single point (16 atoms, 40 k-points): 4 s on 4 vCPUs (Intel Xeon 6975P-C).", "Our DFT code, HSE06 single point with band energies (16 atoms, 30 k-points, bands at 4 k-points): 36 s on 16 vCPUs (AMD EPYC).", "Our DFT code, r²SCAN single point with band energies (16 atoms, 72 k-points, bands at 4 k-points): 8 s on 4 vCPUs (AMD EPYC 9R45).", "Our DFT code, r²SCAN DFPT Γ-point phonons, permittivity and Born charges with their ground state (16 atoms, 40 k-points, further k-points of its own for the field's response): 26 s on 16 vCPUs (AMD EPYC).", "pydefect, finite-size charge corrections, 18 runs: 2 to 5 s each on 4 vCPUs, summing to 50 s.", "Its runs, timed or not, include those on the perfect crystal, and any on an element, but not those behind its hull of competing phases."]}}